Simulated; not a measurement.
{"formula": "MnPd6Cu3", "space_group": "P2_1/m", "property": "Bader charges", "method": {"name": "r²SCAN, with Bader's analysis of the density", "program": "our DFT code", "known_error": "In our tests on over 100 crystals, our DFT code's and VASP's mean charges of an element differed by 0.01 e in the median, and by about 0.3 e at most, in perchlorates, where our DFT code's match a calculation with all the electrons."}, "notes": ["Sites are numbered by element in the order of the structure's list, and are given only where an element's atoms differ by 0.05 e or more.", "A Bader charge is not an oxidation state: in a salt it's usually smaller, and in an alloy it also counts how the atoms share the space.", "Our own script averages the atoms' charges, and gives any maximum of the density on a bond between two like atoms of a non-metal or metalloid to those atoms.", "Electrons between the atoms, as in an electride, count as an atom's unless the density has a maximum there.", "The remaining notes are on the crystal's structure and ground state.", "r²SCAN can give a metal moments that are too large, or that the real one lacks, and can choose the wrong order."], "caution": "The crystal's structure or ground state is in some doubt; see the notes after the results.", "structure": {"cell": {"a": 8.173, "b": 3.949, "c": 8.654, "beta": 94.24}, "sites": [["Mn", "2e", 0.0564, 0.25, 0.3956], ["Pd", "2e", 0.1583, 0.25, 0.7061], ["Pd", "2e", 0.367, 0.25, 0.3082], ["Pd", "2e", 0.5399, 0.25, 0.8984], ["Pd", "2e", 0.7413, 0.25, 0.4882], ["Pd", "2e", 0.8447, 0.25, 0.7941], ["Pd", "2e", 0.9442, 0.25, 0.0971], ["Cu", "2e", 0.2519, 0.25, 0.0105], ["Cu", "2e", 0.4493, 0.25, 0.6024], ["Cu", "2e", 0.6517, 0.25, 0.1905]], "relaxed_in": "r²SCAN", "starting_structure": "a calculated one from the Alexandria database"}, "values": {"mean_charges_e": {"Mn": 0.9, "Pd": -0.28, "Cu": 0.26}, "charges_of_unlike_sites_e": {"Pd1": -0.36, "Pd2": -0.26, "Pd3": -0.23, "Pd4": -0.38, "Pd5": -0.21, "Pd6": -0.23}, "mean_basin_volumes_Å3": {"Mn": 11.0, "Pd": 15.8, "Cu": 11.1}}, "ground_state": {"method": "r²SCAN", "program": "our DFT code", "energy_above_hull_meV_per_atom": 25, "magnetic_order": "antiferromagnetic"}, "notes_on_the_results": {"notes": ["The remaining notes are on the crystal's structure and ground state.", "The crystal's relaxation moved far from the starting structure."]}, "run_times": {"this_property": ["Our DFT code, r²SCAN single point with Bader charges (40 atoms, 162 k-points, spin-polarised): 9.1 min on 16 vCPUs (Intel Xeon)."]}}